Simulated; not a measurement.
{"formula": "C24H20BRb", "space_group": "I-42m", "property": "spin–orbit splittings at the band edges", "method": {"name": "r²SCAN with spin–orbit coupling", "program": "dft", "known_error": "In our tests on 11 semiconductors with no atom heavier than tellurium, r²SCAN's split-off energies were typically 5% under the measured ones (in Carrier and Wei, arXiv:cond-mat/0403409), while its gaps are usually too narrow, and its spin splittings have had only one test against measurement (Sakano et al., arXiv:1205.3005)."}, "notes": ["The bands, and so the gap, were made self-consistent with spin–orbit coupling, with no atom moved.", "Coordinates of k are in the reciprocal axes of the conventional cell.", "The remaining notes are on the crystal's structure and ground state.", "The gap in r²SCAN+rVV10 is typically 20 to 30% too narrow, by our tests."], "values": {"r²SCAN_gap_without_the_coupling_eV": 4.01, "r²SCAN_gap_with_the_coupling_eV": 4.01, "valence_top_at": "zone-boundary point k = (0.5, 0, 0.5)", "conduction_bottom_at": "near k = (0.02, 0.02, 0.38)", "valence_spin_splitting_meV": 0, "valence_spin_splitting_coefficient_α_eV_Å": "under 0.05", "conduction_spin_splitting_meV": 0}, "structure": {"cell": {"a": 11.008, "c": 7.984}, "sites": [["Rb", "2a", 0, 0, 0], ["B", "2b", 0, 0, 0.5], ["C", "8i", 0.0824, 0.0824, 0.3729], ["C", "8i", 0.2096, 0.2096, 0.1164], ["C", "16j", 0.0395, 0.1926, 0.3065], ["C", "16j", 0.1014, 0.2554, 0.1812], ["H", "8i", 0.2571, 0.2571, 0.0168], ["H", "16j", 0.0459, 0.2292, 0.6482], ["H", "16j", 0.0644, 0.3398, 0.1328]], "relaxed_in": "r²SCAN+rVV10", "starting_structure": "a measured one from the Crystallography Open Database"}, "ground_state": {"method": "r²SCAN+rVV10", "program": "dft", "energy_above_hull_meV_per_atom": 133, "magnetic_order": "none"}, "notes_on_the_results": {"notes": ["Without the coupling, neither edge is a threefold level that lies clear of the other bands, so no split-off energy is given.", "Spins at the valence edge: the band's two branches lie within 1 meV of each other. Near the zone-boundary point k = (0.5, 0, 0.5) they have no splitting that is linear in k, or one with a coefficient under 0.05 eV Å.", "Spins at the conduction edge: the band's two branches lie within 1 meV of each other. The edge is a valley away from the k-points at which time reversal makes them meet, so it has no linear coefficient."]}, "run_times": {"this_property": ["r²SCAN single point (46 atoms, 3×3×3 k-mesh): 15 s on 4 vCPUs (AMD EPYC).", "r²SCAN single point (46 atoms, 96 k-points): 13 s on 16 vCPUs (AMD EPYC).", "r²SCAN single point with band energies, 2 runs (46 atoms, 3×3×3 k-mesh): 12 s (bands at 32 k-points) and 20 s (bands at 42 k-points) on 16 vCPUs (AMD EPYC).", "r²SCAN+SOC single point with band energies (46 atoms, 3×3×3 k-mesh, with a search for the band edges over many further k-points): 60 s on 16 vCPUs (AMD EPYC).", "Together these used 29 vCPU-minutes."]}}